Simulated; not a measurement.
{"formula": "CsYbS2", "space_group": "R-3m", "property": "orbital make-up of the electronic states", "method": {"name": "r²SCAN+rVV10, with Löwdin's projections of the states", "program": "our DFT code", "known_error": "In our tests on 61 crystals, our DFT code and VASP agreed within 0.05 eV on a centre and 1 point on a share nine times in ten, but another choice of orbitals often changes a share by 10 to 60% of itself, and typically moves a centre by 0.1 eV, or by 0.3 for an early metal's d and 0.7 for a metal's p."}, "notes": ["Our DFT code projects the states on free atoms' orbitals, made orthogonal by Löwdin's method, and our own script averages over energy, so counts and shares are approximate.", "A shell's centre is the mean energy of the middle 80% of its filled states, over all its element's atoms, and its marks are the means around their 10% and 90% points. Its count includes its share of the bonds, so a formally empty shell has one too.", "Energies are from the Fermi level, and states are counted down to −12 eV, or −17 for Cs 5p, Yb 5d and S 3p. A shell may have gaps between its marks, so its centre is a mean and needn't be a level. Weight in a distant band can pull a mark far out, and the centre too.", "Densities of states are of both spins, and are converged to about 5%, except beside narrow peaks and in dips. Those at the Fermi level are averaged over about 0.1 eV, so beside a steep edge they take in its tail.", "The empty d shell of Cs isn't projected on, though those of Ca, Sr and Ba are. So the other atoms' figures take in part of that weight, and can read up to about a fifth higher than they would beside one of those three.", "The rest of the states lies in shells that aren't named, such as most elements' outer s, or in no orbital, as between the atoms. Most metals' empty p shells aren't projected on, so their neighbours' counts and shares take in part of that weight.", "The d shell of Yb is wide enough to take in part of the neighbours' states, so its weight in the filled states and at the Fermi level can be too high.", "These states are calculated without spin–orbit coupling, which would split Cs 5p and Yb 4f.", "The remaining notes are on the crystal's structure and ground state.", "r²SCAN binds trivalent Yb too weakly, by about 0.6 eV for each Yb atom beyond its usual error, and divalent YbCl₂ by 0.4, in our tests against measurement. It also puts Yb's filled 4f levels too high, which narrows the gap of a compound of divalent Yb or closes it.", "r²SCAN+rVV10 can give a metal moments that are too large, or that the real one lacks, and can choose the wrong order."], "caution": "The crystal's structure or ground state is in some doubt; see the notes after the results.", "values": {"filled_shells": {"Cs 5p": {"electrons_per_atom": 5.9, "centre_eV": -8.35, "lower_mark_eV": -9.0, "upper_mark_eV": -7.9}, "Yb 5d": {"electrons_per_atom": 1.9, "centre_eV": null, "lower_mark_eV": null, "upper_mark_eV": -1.3}, "Yb 4f": {"electrons_per_atom": 13.2, "centre_eV": -1.75, "lower_mark_eV": -2.5, "upper_mark_eV": -0.9}, "S 3p": {"electrons_per_atom": 4.9, "centre_eV": -1.67, "lower_mark_eV": -2.9, "upper_mark_eV": -0.7}}, "states_at_the_fermi_level_per_eV_per_atom": null, "mean_states_per_eV_per_atom_in_ranges_from_the_fermi_level": {"−1.5 to 0 eV": 1.36, "−0.3 to 0 eV": 0.22, "0 to 0.3 eV": 0.83, "0 to 1.5 eV": 0.17}, "shares_at_the_fermi_level_percent": {"Yb 4f": 76, "S 3p": 22, "the rest": 1}, "states_at_the_fermi_level_per_eV_per_atom_of_its_element": null}, "structure": {"cell": {"a": 4.036, "c": 23.775}, "sites": [["Cs", "3a", 0, 0, 0], ["Yb", "3b", 0, 0, 0.5], ["S", "6c", 0, 0, 0.2262]], "relaxed_in": "r²SCAN+rVV10", "starting_structure": "a calculated one from the Materials Project"}, "ground_state": {"method": "r²SCAN+rVV10", "program": "our DFT code", "energy_above_hull_meV_per_atom": 0, "magnetic_order": "antiferromagnetic"}, "notes_on_the_results": {"notes": ["Part of Yb 5d lies far down, among the s bands, which pull its lower mark down to −11.5 eV, and can pull its centre too, which comes out at −4.27 eV, so neither is given as a value.", "No value is given for the states at the Fermi level, since the states vary too steeply with energy there for an average to describe them.", "Within 1.5 eV of the Fermi level the density of states, per eV and atom and averaged over about 0.1 eV, is highest (3.13) at −1.05 eV. It stays above half of that from −1.28 to −0.68 eV. Within 1.5 eV of the Fermi level it is lowest (0.000) at +1.35 eV.", "The remaining notes are on the crystal's structure and ground state.", "With an open 4f shell on Yb, the crystal may really have a gap: in our tests r²SCAN left none in NaYbS₂, to which HSE06 gave 2.2 eV."]}, "run_times": {"this_property": ["Our DFT code, r²SCAN+rVV10 single point with density of states (8 atoms, 405 k-points, 2,890-point k-mesh for the density of states, spin-polarised): 1.8 min on 16 vCPUs (AMD EPYC)."]}}